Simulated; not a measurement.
{"material": "amorphous As₁₇Se₅₃Te₃₀", "family": "selector and phase-change alloys", "design": {"base": "Se", "second": "Te", "second_percent": 30, "third": "As", "third_percent": 17, "fourth": null, "fourth_percent": 0}, "nominal_atomic_percent": {"As": 17.0, "Se": 53.0, "Te": 30.0}, "method": "One cell of this glass. A learned potential (a NEP) made a melt of about 100 atoms at 1400 K. The DFT code then cooled it on r²SCAN+rVV10's own forces, from 1200 to 300 K at 14 K/ps under 0.3 GPa, at Γ, with large-core PAW datasets, a cutoff of 300 eV, a smearing of 0.15 eV, steps of 10 fs and a loose convergence of the electrons. It then relaxed the atoms and the volume at 0 K, with its usual datasets. One cell's values scatter about the glass's. The load was chosen to bring six trial glasses near their measured densities when a learned potential cooled them. So fast a quench leaves more disorder than a real glass has, and the composition may really crystallise or unmix. The DFT code calculated the cells in r²SCAN+rVV10 at Γ, without spin. A cell counts as relaxed if no force is over 0.15 eV/Å. A learned potential proposes how the ions follow a strain or a field, and directions in which it slides are pinned. That can leave one cell's modulus a fifth too high. The moduli are Voigt's averages, an upper bound. Neighbours are counted within 0.4 Å of the sum of their covalent radii but not across four-membered rings, and their means are over the atoms. The mean bond length averages each kind of bond's median. The formation energy is from the elements' crystals, in the same build and at the same cutoff but on their own k-meshes, with no correction. The electrons' responses are plain r²SCAN's. ε∞ and the Born charges are by perturbation theory, on a shifted 2×2×2 mesh. The spectrum is the DFT code's, of independent electrons on a 2×2×2 mesh, with the empty bands raised by HSE06's shift. Tauc's line is fitted where α is 100,000 to 400,000 per cm. The index is at 1550 nm, from that spectrum alone. The index leaves out the defects' absorption, below the Tauc gap or under 0.25 eV in r²SCAN. From that cut up to the foot of the range of Tauc's fit, or to 0.2 eV above the cut if that is higher, ε₂ is capped by a curve of Tauc's form, (1 − cut/E)², which is scaled to meet the spectrum there, so that ε₂ falls to zero with no step. That shape is a choice. The cut, and the share of ε₂ that the cap keeps, are the whole glass's. A nearly gapless cell's index can be a fifth from the others'. In plain r²SCAN this cell's gap is 0.99 eV at Γ, but 0.94 eV on the spectrum's mesh, so a gap at Γ overstates its band gap.", "check_against_measurements": "None of these values has been checked against measurements.", "atoms_in_the_cell": {"As": 16, "Se": 51, "Te": 29}, "density_g_per_cm3": 4.851, "youngs_modulus_gpa": null, "mean_coordination": 2.229, "mean_bond_length_angstrom": 2.53, "formation_energy_ev_per_atom": 0.039, "static_dielectric_constant": 16.076, "refractive_index": 3.217, "tauc_gap_ev": 1.213, "bulk_modulus_gpa": null, "shear_modulus_gpa": null, "electronic_dielectric_constant": 10.253, "hse06_gap_between_levels_at_gamma_ev": 1.415, "failures": [], "structure_relaxed_by_dft": {"cubic_cell_side_angstrom": 14.511, "positions_angstrom": {"As": [[10.593, 5.447, 0.618], [5.28, 1.108, 2.885], [11.636, 4.088, 11.919], [7.001, 2.581, 5.885], [14.113, 14.242, 5.191], [9.954, 1.855, 14.178], [7.419, 12.232, 3.792], [9.702, 0.722, 7.64], [9.278, 12.762, 13.279], [0.277, 10.95, 4.364], [1.16, 6.398, 2.92], [14.435, 6.304, 7.664], [4.545, 1.602, 13.779], [3.214, 6.493, 7.37], [9.439, 9.255, 5.787], [10.459, 6.232, 4.541]], "Se": [[4.837, 3.617, 12.424], [14.248, 8.112, 1.973], [11.33, 6.246, 12.946], [10.419, 9.084, 14.193], [8.195, 5.028, 0.383], [1.664, 4.088, 5.64], [12.281, 1.279, 4.789], [6.363, 10.617, 0.756], [3.307, 12.297, 8.714], [8.344, 10.357, 11.041], [2.244, 1.837, 5.901], [13.335, 12.686, 3.503], [1.418, 7.561, 6.173], [14.032, 10.114, 7.956], [7.038, 9.233, 6.301], [13.337, 4.669, 10.285], [9.128, 2.969, 6.979], [10.397, 11.397, 11.606], [0.891, 4.11, 11.296], [7.449, 12.937, 6.095], [1.848, 10.947, 2.552], [10.687, 12.553, 0.745], [5.388, 14.108, 5.916], [7.31, 2.161, 9.782], [8.032, 6.322, 4.765], [13.336, 8.988, 3.912], [3.225, 9.137, 13.409], [12.553, 14.022, 9.844], [10.107, 4.512, 10.09], [2.138, 1.974, 13.79], [1.812, 5.579, 0.798], [11.98, 1.081, 0.816], [5.662, 4.073, 7.148], [6.061, 13.232, 11.46], [8.097, 0.502, 0.481], [9.96, 10.725, 7.685], [4.962, 2.866, 1.253], [13.13, 8.438, 11.258], [3.263, 7.697, 3.395], [10.572, 14.321, 5.533], [2.199, 11.084, 12.451], [10.982, 5.606, 6.824], [10.102, 0.361, 12.244], [12.316, 7.458, 7.452], [7.099, 11.853, 9.765], [1.397, 0.752, 3.964], [13.841, 4.356, 6.328], [2.866, 12.661, 14.089], [8.003, 6.874, 8.502], [4.888, 13.73, 1.671], [10.485, 7.688, 1.577]], "Te": [[5.359, 0.604, 9.941], [5.65, 9.816, 12.972], [1.44, 1.673, 9.429], [7.481, 4.029, 3.675], [10.513, 3.807, 3.476], [4.647, 5.706, 5.267], [13.361, 4.102, 3.157], [7.202, 7.106, 13.668], [0.85, 12.897, 1.184], [12.357, 10.756, 0.069], [2.154, 6.36, 11.451], [1.004, 13.435, 8.937], [13.384, 3.213, 0.53], [4.405, 6.84, 1.197], [4.25, 8.668, 8.401], [3.558, 12.387, 6.188], [8.135, 0.909, 2.985], [7.319, 3.551, 12.014], [9.642, 10.806, 3.715], [5.842, 10.088, 4.244], [11.867, 1.722, 8.7], [12.196, 11.663, 7.013], [6.879, 8.261, 1.795], [14.189, 10.629, 10.448], [13.013, 0.22, 12.289], [9.616, 7.034, 10.481], [0.241, 7.464, 13.016], [5.841, 7.085, 9.934], [1.593, 0.303, 11.871]]}}, "notes_on_the_results": {"why_null": "Values of youngs_modulus_gpa, bulk_modulus_gpa and shear_modulus_gpa that aren't known to be sound are left out."}, "run_times": ["melt and quench on a learned NEP in LAMMPS, and an anneal on PET-MAD-S 1.6, of which only 4 hot melts are used here, 6 runs (96 to 104 atoms): 769 to 1,441 s each on 4 vCPUs (AMD EPYC, Intel Xeon).", "r²SCAN+rVV10 dynamics in the DFT code, for one of a quench's four stages, 16 runs (96 to 104 atoms): 177 to 276 s each on one H100.", "r²SCAN+rVV10 relaxation, 4 runs (96 to 104 atoms): 372 to 896 s each on 8 vCPUs (Intel Xeon).", "r²SCAN optical spectrum and HSE06 levels in the DFT code, 4 runs (96 to 104 atoms): 204 to 365 s each on 16 vCPUs (AMD EPYC, Intel Xeon).", "r²SCAN+rVV10 elastic constants in the DFT code, with the ions' moves proposed by the learned potential PET-MAD-S 1.6, 4 runs (96 to 104 atoms): 241 to 361 s each on 16 vCPUs (AMD EPYC, Intel Xeon).", "r²SCAN response to a field in the DFT code, 4 runs (96 to 104 atoms): 19 to 24 s each on one H100.", "r²SCAN+rVV10 force constants in the DFT code, along moves proposed by the learned potential PET-MAD-S 1.6, 4 runs (96 to 104 atoms): 111 to 278 s each on 16 vCPUs (AMD EPYC, Intel Xeon)."]}